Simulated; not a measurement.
{"formula": "Ca2Zr3O8", "space_group": "C2/m", "property": "point defect", "of": {"defect": "interstitial Zr"}, "method": {"name": "DD-RSH-CAM supercell at one k-point, with the atoms held where r²SCAN left them after a search in PBEsol, and corrected for its size", "program": "VASP 6.6.1, with our DFT code for the band gap and the permittivities, and pydefect 0.10.1 for the correction"}, "notes": ["Charges from +4 to 0 were calculated, in a supercell of 65 atoms whose images lie 9.7 Å apart. There, at one mean-value k-point, away from Γ, VASP relaxed 14 defect structures with PBEsol, and then, with r²SCAN, the best at each charge that the defect held. A relaxation stops, often at its first step in the second functional, once it is predicted to gain under 4 meV more in the first or 8 meV in the second, and that gain is counted. One that runs out of steps may have up to 50 meV left. The size correction (after Kumagai and Oba) uses a static permittivity of 10.7 to 19.2 by axis.", "VASP then ran DD-RSH-CAM on five of the defect's structures and on the perfect cell, with the atoms held. Those are the states that were stable in r²SCAN or might become so, with any other spin that lay lowest in PBEsol but that neither of the two could hold, and the hybrid hasn't tested any other charge. The valence-band top is the perfect cell's highest level, moved by r²SCAN's step from its k-point to the true top, and the gap of 7.0 eV is DD-RSH-CAM's by our DFT code. DD-RSH-CAM's share of exact exchange falls from 100% at short range to 27% at long range, which is the inverse of the crystal's electronic permittivity, and is half way between at 0.3 Å. Where a band edge is made of d levels whose shell isn't full, DD-RSH-CAM's gap can be far too wide: by 1 to 3 eV in the monoxides from MnO to NiO (Liu et al., 2020, J. Phys.: Condens. Matter 32, 015502). In our tests it is 0.7 eV too wide in TiO₂, whose shell is empty, and in LiCoO₂, whose cobalt has no moment, it is 6.5 eV where HSE06 gives 4.2.", "Each charge's spin was chosen at a k-point that splits degenerate levels, and in PBEsol unless another came close there, so a higher one may be the true one. Only its likeliest places were calculated, so a lower one may have been missed. Only the nearest neighbours are listed, so longer bonds may be left out.", "The remaining notes are on the crystal's structure and ground state.", "The gap in r²SCAN is typically 20 to 30% too narrow, by our tests."], "caution": "Some of these results are doubtful; see the notes after them.", "values": {"host_band_gap_eV": 7.02, "stable_charges": null, "transition_levels": [{"charges": "+4/+3", "above_valence_band_eV": 4.82, "below_conduction_band_eV": 2.2}, {"charges": "+3/+1", "above_valence_band_eV": null, "below_conduction_band_eV": null}, {"charges": "+1/0", "above_valence_band_eV": 5.89, "below_conduction_band_eV": 1.13}]}, "structure": {"cell": {"a": 11.301, "b": 6.514, "c": 5.422, "beta": 111.2}, "sites": [["Ca", "4i", 0.2799, 0, 0.849], ["Zr", "2a", 0, 0, 0], ["Zr", "4h", 0, 0.2639, 0.5], ["O", "4i", 0.1017, 0, 0.4138], ["O", "4i", 0.3968, 0, 0.5687], ["O", "8j", 0.1109, 0.2185, 0.8974]], "relaxed_in": "r²SCAN", "starting_structure": "a calculated one from the Open Quantum Materials Database"}, "ground_state": {"method": "r²SCAN", "program": "our DFT code", "energy_above_hull_meV_per_atom": 59, "magnetic_order": "none"}, "notes_on_the_results": {"notes": ["At a charge of +2 it was run only without spin, between two states that have spin. So a lower state there may have been missed, and the level that skips it isn't settled.", "As the Fermi level rises through the gap, the defect's charge seems to go from +4 to +3, then +1, then 0. (+4/+3) lies 4.82 eV above the valence-band top and 2.20 eV below the conduction-band bottom. (+3/+1) isn't settled, and came out 5.74 eV above the valence-band top and 1.28 eV below the conduction-band bottom. It takes more than one electron at once, but there the charge +2 lies 0.09 eV higher, so near that a negative U isn't shown. (+1/0) lies 5.89 eV above the valence-band top and 1.13 eV below the conduction-band bottom. No negative state was found to be stable in the gap.", "Counting from the valence-band top, the study from r²SCAN's energies, in HSE06's gap of 5.4 eV, has (+4/+3) at 3.75 eV; (+3/+2) at 4.38 eV; (+2/+1) at 4.42 eV; (+1/0) at 4.57 eV. That puts (+4/+3) 1.65 eV, (+3/+2) 1.01 eV, (+2/+1) 0.97 eV and (+1/0) 0.83 eV below HSE06's conduction-band bottom.", "At a charge of +4, it has 6 O at 2.10 to 2.27 Å, and one Ca atom has moved 1.8 Å away from it. At a charge of +3, with one unpaired electron and 78% of the atoms' spin on one Zr, it has 6 O at 2.13 to 2.34 Å, and one Ca atom has moved 1.7 Å away from it. At a charge of +1, with one unpaired electron and 80% of the atoms' spin on two Zr, it has 6 O at 2.14 to 2.60 Å, and one Ca atom has moved 1.7 Å away from it. At a charge of 0, it has 5 O at 2.10 to 2.38 Å, and one Ca atom has moved 1.6 Å away from it.", "At a charge of 0, DD-RSH-CAM leaves a force of 0.9 eV/Å, net of any in the perfect cell, on an atom, so that state might gain up to some tenths of an eV by relaxing.", "Where Zr has a partly filled d or f shell, its levels are less sure, since its structures and spins come from semilocal functionals, and a hybrid too can misplace such a shell. No run was made at a negative charge, since the search stops where PBEsol shows no level of the defect's own for more electrons, so such a state isn't ruled out.", "In r²SCAN another spin lay about as low at a charge of +2. The hybrid may not have been run with that spin, so such a charge may be more stable than it seems here.", "The remaining notes are on the crystal's structure and ground state.", "Learned potentials relaxed some other structures of this formula and put them higher, and DFT didn't calculate them, so one may still be lower."], "on_the_method": {"known_error": "This sort of defect wasn't checked systematically, but donors' levels deeper than 0.1 eV were 0.4 eV from measured ones on average, and anion vacancies' 0.2 eV."}}, "run_times": {"this_property": ["Our DFT code, r²SCAN DFPT permittivity and Born charges with their ground state (13 atoms, 60 k-points, further k-points of its own for the field's response): 19 s on 4 vCPUs (AMD EPYC 9R45).", "Our DFT code, RPA@r²SCAN dielectric matrix at one q-point with its ground state (13 atoms, 4 k-points, 776 empty bands, 150 eV screening cutoff): 12 s on 16 vCPUs (AMD EPYC).", "Our DFT code, DD-RSH-CAM single point (13 atoms, 30 k-points): 22 s on 16 vCPUs (AMD EPYC).", "Our DFT code, DD-RSH-CAM's screened stand-in single point with band energies (13 atoms, 30 k-points, bands at 6 k-points): 47 s on 16 vCPUs (Intel Xeon).", "Our DFT code, r²SCAN single point (13 atoms, 60 k-points): 6 s on 4 vCPUs (Intel Xeon Platinum 8488C).", "Our DFT code, HSE06 single point with band energies (13 atoms, 30 k-points, bands at 6 k-points): 40 s on 16 vCPUs (AMD EPYC).", "Our DFT code, r²SCAN single point with band energies (13 atoms, 135 k-points, bands at 4 k-points): 13 s on 4 vCPUs (Intel Xeon 6975P-C).", "Our DFT code, r²SCAN DFPT Γ-point phonons, permittivity and Born charges with their ground state (13 atoms, 60 k-points, further k-points of its own for the field's response): 16 s on 16 vCPUs (AMD EPYC).", "pydefect, finite-size charge corrections, 21 runs: 2 to 3 s each on 4 vCPUs, summing to 48 s.", "Its runs, timed or not, include those on the perfect crystal, and the semilocal search for the defect's structures."]}}